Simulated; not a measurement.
{"property": "adsorption energy", "adsorbate": "Cr(CO)6", "adsorbate_name": "hexacarbonylchromium", "adsorbate_formula": "C6CrO6", "surface": "α-quartz SiO₂(0001) with 9.7 geminal silanols per nm²", "series": ["Adsorption of the metal carbonyls on α-quartz SiO₂(0001) with 9.7 geminal silanols per nm², changing the metal", "Adsorption of Cr(CO)6 on hydroxylated SiO₂, changing its form and face"], "definition": "The energy of the slab with one adsorbate, less those of the relaxed clean slab and the free adsorbate, so that a negative one means binding. It has no zero-point, thermal or spin–orbit term.", "method": "Plane-wave PAW DFT, with a dipole correction and Gaussian smearing of 0.01 eV, extrapolated to none. r²SCAN+rVV10 relaxed the slabs at a cutoff of 570 eV with the Γ point. rev-vdW-DF2, RPBE-D3, HSE06-D3 and ωB97M-V are self-consistent single points on those structures, at 510 eV (570 for ωB97M-V). D3 is the dftd3 library's, with zero damping for RPBE and Becke–Johnson damping for HSE06. The free adsorbate is in a box, at Γ, relaxed from a conformer that the learned potential OrbMol chose. The DFT code's cutoffs are the middle of a smooth edge, and its single points have its search for lower electronic states. The slab's runs have no spin, and that with the adsorbate was tested for a magnetic state.", "slab": "The slab was cut from the bulk crystal, with five planes of Si. Its lowest layers are held at the bulk's places, and their cut bonds are capped with OH. Its top was annealed with the learned potential PET-MAD-S 1.6, and r²SCAN+rVV10 then chose among several forms. Its cell has 35 Si, 84 O and 28 H, and one adsorbate on one side, which is 0.70 per nm².", "search": "The learned potential PET-MAD with D3 and another learned potential proposed poses from 240 starts and 54 further moves. DFT took a few steps in 10 trials, and went on to relax 4. The search was for the whole molecule, and didn't look for its reactions, whose products may lie much lower. Starts were put in contact, so a barrier may lie between the gas and a structure here.", "known_errors": "Against 14 measured energies of small molecules on hydroxylated silica, r²SCAN+rVV10 failed our check. It missed them by 0.51 eV on average (95% of their mean), mostly binding too strongly, and changes between like cases by 0.30 eV (326%). The other methods' errors in the energies were 83% in rev-vdW-DF2, 78% in RPBE-D3, 101% in HSE06-D3 and 93% in ωB97M-V. All but one of those cases set a powder against the best site of a small patch of glass, which has deep hollows and strained Si. They leave out additions across a Si–O bond, by a rule made after the first results. On quartz, the one crystal, r²SCAN+rVV10's error was 5%. None of those adsorbates had Cr. In 76 adsorptions of molecules on silicon and, less often, its oxide and nitride, mostly weak ones, the mean differences from our values corrected to CCSD(T) were 8% (0.05 eV) for r²SCAN+rVV10, 10% for rev-vdW-DF2, 12% for ωB97M-V, 15% for RPBE-D3 and 17% for HSE06-D3. In 70 random cases, two searches that were at least as thorough as this one differed by over 0.05 eV in five (by up to 1.2 eV, or about 50%), and in a sixth only one of them found a minimum with the molecule whole. So a lower structure is missed in a few per cent or more. In 25 cases, 1.3 to 2 times the area moved the energy by 0.02 eV on average (1%), and 0.19 at most. In 27 cases on nine crystalline faces, a slab half as thick again moved it by 0.01 eV on average (1%) and 0.08 at most, but on rutile TiO₂(110) the thickness moved it by up to 0.3 eV (12%).", "adsorption_energy_eV": {"r²SCAN+rVV10": -0.58, "rev-vdW-DF2": -0.42, "RPBE-D3": -0.46, "HSE06-D3": -0.52, "ωB97M-V": -0.58}, "agreement": "The 5 functionals agree on the sign. They span 0.16 eV, or 28% of r²SCAN+rVV10's value.", "log10_of_the_desorption_rate_per_s": {"about": "Only an estimate, which takes the binding energy for the barrier. Its prefactor of 1e16 per second is assumed, and could be off by two or three powers of ten. Each 0.1 eV of error in the energy is about another, and r²SCAN+rVV10 mostly binds too strongly, so the true rate is probably higher, and may lie outside the range. A reaction may come first.", "150 °C": {"r²SCAN+rVV10": 9, "range_over_the_functionals": [9, 11]}, "300 °C": {"r²SCAN+rVV10": 11, "range_over_the_functionals": [11, 12]}}, "in_r²SCAN+rVV10": {"geometry": {"about": "A bond here is a distance within 0.4 Å of the sum of two covalent radii, or 0.3 Å with H.", "binding": "No atom of it is within bonding distance of the surface, and it has no ordinary hydrogen bond.", "pair_that_comes_nearest_to_a_bond_ang": {"adsorbate O to surface Si": 3.4}, "height_of_its_lowest_O_over_the_outermost_O_ang": 1.74, "largest_move_in_the_slab_but_for_H_ang": {"O": 0.08}, "shortest_distance_to_its_periodic_images_ang": 8.42}, "parts_of_the_energy_eV": {"straining_the_slab": 0.02, "straining_the_adsorbate": 0.0, "joining_the_two_in_those_shapes": -0.6}, "rVV10's_term_within_the_whole_eV": -0.36, "bader_charges_e": {"net_on_the_adsorbate's_atoms": -0.01}, "dipole_of_the_free_adsorbate_debye": 0.0, "shift_of_the_vacuum_level_on_adsorption_eV": -0.05, "structure": {"about": "In Å, from the slab's nearest atom, with z along the outward normal.", "cell_ang": [[12.878, 0.0, 0.0], [-6.439, 11.153, 0.0], [0.0, 0.0, 30.0]], "adsorbate": ["Cr 0.73 0.85 3.65", "C -0.86 0.56 2.66", "O -1.82 0.39 2.07", "C 1.16 2.32 2.54", "O 1.42 3.22 1.88", "C 2.33 1.14 4.62", "O 3.30 1.32 5.20", "C 1.67 -0.33 2.50", "O 2.24 -1.05 1.83", "C -0.20 2.02 4.81", "O -0.76 2.73 5.52", "C 0.30 -0.61 4.78", "O 0.03 -1.49 5.46"], "nearest_atoms_of_the_slab": ["H 0.00 0.00 0.00", "H 2.38 1.28 0.11", "H 3.67 3.22 0.12", "H 4.60 -1.55 0.14", "H -1.29 -1.91 0.19", "H -2.21 2.81 0.21", "O 3.33 1.45 0.20", "O 0.41 0.87 -0.16", "H 3.32 -3.51 0.24", "O -0.34 -1.72 0.20", "O -1.25 3.01 0.22", "O 1.84 -1.74 -1.29", "O 0.91 3.06 -1.29", "H 1.49 6.03 0.24", "H -0.92 4.81 0.12", "O 5.02 -0.69 -0.08", "Si -0.34 2.15 -0.82", "O 4.09 4.08 -0.09", "O 4.28 -3.32 0.23", "Si 0.59 -2.63 -0.79", "O -2.75 -0.13 -1.29", "O 1.32 -3.88 -0.07", "O 2.43 6.24 0.22", "H -4.58 1.62 0.11", "O -4.93 -0.14 0.22", "Si 4.27 0.55 -0.80", "O -0.51 5.67 -0.08", "O -3.25 -2.28 -0.08"]}}, "orbital_levels_from_the_vacuum_eV": {"about": "A thin slab's edges differ from a thick crystal's, and may be those of either face. An empty level within 1.2 eV of the vacuum is left out.", "r²SCAN+rVV10": {"clean_slab_over_the_whole_zone": {"highest_filled": -8.37, "lowest_empty": -1.91}, "free_adsorbate": {"highest_filled": -6.6, "lowest_empty": -2.26}, "with_the_adsorbate_on_the_mesh": {"highest_filled": -6.62, "lowest_empty": -2.33, "shares_of_those_on_the_adsorbate": [0.99, 0.99]}}, "HSE06": {"clean_slab_over_the_whole_zone": {"highest_filled": -9.29, "lowest_empty": -1.64}, "free_adsorbate": {"highest_filled": -7.08, "lowest_empty": -1.84}, "with_the_adsorbate_on_the_mesh": {"highest_filled": -7.08, "lowest_empty": -1.88, "shares_of_those_on_the_adsorbate": [0.99, 0.99]}}}, "runs_below": "They are those on the slab with its adsorbate, and any that ran out of memory. The references' had like inputs, and are left out with their warnings. The first steps were stopped after six on purpose, which the DFT code can call a failure.", "run_times": ["relaxations with a learned potential, and not DFT (160 atoms): 56 s on one shared H100.", "search for poses with the learned potential PET-MAD-S 1.6.0 and D3 (160 atoms): 2,208 s on 16 vCPUs (AMD EPYC).", "r²SCAN+rVV10 first steps from several poses in the DFT code, 3 runs (160 atoms): 311 to 1,116 s each on 8 vCPUs (AMD EPYC, Intel Xeon).", "r²SCAN+rVV10 relaxation, 4 runs (160 atoms): 58 to 449 s each on 8 vCPUs (Intel Xeon).", "r²SCAN+rVV10 single point, 2 runs (160 atoms): 253 to 824 s each on 8 vCPUs (AMD EPYC, Intel Xeon).", "rev-vdW-DF2 and RPBE single points (160 atoms): 135 s on 8 vCPUs (Intel Xeon).", "HSE06 single point (160 atoms): 322 s on 8 vCPUs (AMD EPYC).", "run in the DFT code that needed more memory: 1,086 s on 8 vCPUs (Intel Xeon).", "ωB97M-V single point (160 atoms): 795 s on 16 vCPUs (Intel Xeon)."]}